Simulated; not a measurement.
{"formula": "Tl2CN2", "space_group": "P-1", "property": "refractive index and optical absorption", "method": {"name": "r²SCAN+rVV10 by independent particles, moved to HSE06's gap, without excitons, local fields, phonons or spin–orbit coupling", "program": "dft", "known_error": "In our tests on 54 crystals with direct gaps over 1.2 eV, it missed the refractive index measured below the gap by 3% on average, while Abbe numbers were about a quarter too high, and absorption near the edge was often only half the measured."}, "notes": ["Local fields would lower the index and the absorption most for light polarised perpendicular to its layers. In our tests on four layered semiconductors, that index less the one within the layers was 0.2 to 0.6 too high, so a large birefringence may be half the real one, and a small one many times too small or of the wrong sign. If p, d or f levels of Tl form a band edge, spin–orbit coupling mixes them, which can brighten a weak or forbidden transition, though not one that parity forbids, and can shrink the spread between polarisations.", "The onsets share the error of HSE06's gap. In our tests on 150 semiconductors to which it gave 1 to 4 eV, HSE06 missed the measured gap by 0.3 eV on average, and was up to about 1 eV too narrow in ionic ones.", "Coordinates of k are in the reciprocal axes of the conventional cell.", "The remaining notes are on the crystal's structure and ground state.", "The gap in r²SCAN+rVV10 is typically 20 to 30% too narrow, by our tests."], "caution": "Some of these results are doubtful; see the notes after them.", "values": {"refractive_index_at_long_wavelengths": 2.6, "electronic_permittivity": 6.78, "refractive_index_at_589_nm": 2.95, "refractive_index_at_589_nm_by_polarisation": {"nearly perpendicular to the ac plane": 2.65, "at 23° from c": 2.74, "at 15° from a": 3.39}, "birefringence_at_long_wavelengths": 0.541, "birefringence_at_589_nm": 0.739, "abbe_number": null, "onset_of_direct_absorption_at_1_per_μm_eV": 2.6, "onset_above_band_gap_eV": 0.48, "onset_of_direct_absorption_at_10_per_μm_eV": 2.8, "direct_absorption_at_589_nm_per_μm": 0, "efficiency_of_an_ideal_solar_cell_0.5_μm_thick_by_direct_absorption_percent": 9.1}, "structure": {"cell": {"a": 5.347, "b": 6.521, "c": 9.578, "alpha": 98.48, "beta": 98.69, "gamma": 113.68}, "sites": [["Tl", "2i", 0.0819, 0.9394, 0.3201], ["Tl", "2i", 0.3179, 0.6794, 0.9528], ["Tl", "2i", 0.3837, 0.5676, 0.3148], ["C", "1a", 0, 0, 0], ["C", "2i", 0.2683, 0.7361, 0.6399], ["N", "2i", 0.0992, 0.761, 0.7062], ["N", "2i", 0.2156, 0.0085, 0.0734], ["N", "2i", 0.448, 0.7116, 0.5815]], "relaxed_in": "r²SCAN+rVV10", "starting_structure": "a calculated one from the Materials Project"}, "ground_state": {"method": "r²SCAN+rVV10", "program": "dft", "energy_above_hull_meV_per_atom": 83, "magnetic_order": "none"}, "notes_on_the_results": {"notes": ["Every transition is moved up by 0.32 eV, which makes the least direct gap 2.45 eV, as in HSE06. The band gap in HSE06 is 2.11 eV, and without phonons nothing is absorbed between the two.", "The transition across r²SCAN+rVV10's least direct gap, at a point near k = (−0.5, 0.2, 0.42), is weak: its Kane energy 2|p|²/m is 0.18 eV, as a mean over polarisations. The first transition at that point whose mean Kane energy is 1 eV or more lies 0.85 eV higher.", "Some polarisation reaches 1 per μm at 2.54 eV, and at 2.70 eV all of them do, a spread of 0.16 eV. The first polarisation lies at 27° from a and the last at 44° from c, 81° apart.", "Up to 9 eV, the mean ε₂, smoothed, has a peak of 10 at 3.3 eV.", "The mean index rises by 0.4672 from 656 to 486 nm, for an Abbe number of 4.2, which doesn't count, since the crystal absorbs at or near those wavelengths.", "Sunlight (AM1.5G) offers 12.2 mA/cm² above the band gap of 2.11 eV, of which a film 500 nm thick on a mirror, with no reflection at its front, absorbs 5.5 by direct transitions. With only the radiative loss of a perfect absorber with that gap, a film's efficiency would be 9.1%. With so indirect a gap a real film also absorbs with a phonon's help, as silicon does, and could be far more efficient.", "Spin–orbit coupling, which is left out, narrows the least direct gap by 0.17 eV, and may move the onsets by as much."]}, "run_times": {"this_property": ["HSE06 single point with band energies (15 atoms, 40 k-points, bands at 10 k-points): 28 s on 16 vCPUs (AMD EPYC).", "r²SCAN+rVV10 single point with independent-particle optics, 2 runs (15 atoms, 72 k-points): 15 s (1 k-point for the optics, 25 empty bands) and 2.2 min (58 empty bands) on 16 vCPUs (AMD EPYC).", "Together these used 47 vCPU-minutes."]}}